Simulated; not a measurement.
{"formula": "Ba2MgAl2", "space_group": "C2/m", "property": "orbital make-up of the electronic states", "method": {"name": "r²SCAN, with Löwdin's projections of the states", "program": "our DFT code", "known_error": "In our tests on 61 crystals, our DFT code and VASP agreed within 0.05 eV on a centre and 1 point on a share nine times in ten, but another choice of orbitals often changes a share by 10 to 60% of itself, and typically moves a centre by 0.1 eV, or by 0.3 for an early metal's d and 0.7 for a metal's p."}, "notes": ["Our DFT code projects the states on free atoms' orbitals, made orthogonal by Löwdin's method, and our own script averages over energy, so counts and shares are approximate.", "A shell's centre is the mean energy of the middle 80% of its filled states, over all its element's atoms, and its marks are the means around their 10% and 90% points. Its count includes its share of the bonds, so a formally empty shell has one too.", "Energies are from the Fermi level, and states are counted down to −17 eV. A shell may have gaps between its marks, so its centre is a mean and needn't be a level. Weight in a distant band can pull a mark far out, and the centre too.", "Densities of states are of both spins, and are converged to about 5%, except beside narrow peaks and in dips. Those at the Fermi level are averaged over about 0.1 eV, so beside a steep edge they take in its tail.", "The rest of the states lies in shells that aren't named, such as most elements' outer s, or in no orbital, as between the atoms. Most metals' empty p shells aren't projected on, so their neighbours' counts and shares take in part of that weight.", "The empty d shell of Ba is projected on for the shares, and not for the counts.", "The d shell of Ba is wide enough to take in part of the neighbours' states, so its weight at the Fermi level can be too high.", "These states are calculated without spin–orbit coupling, which would split Ba 5p."], "values": {"filled_shells": {"Ba 5p": {"electrons_per_atom": 6.0, "centre_eV": -14.03, "lower_mark_eV": -14.3, "upper_mark_eV": -13.9}, "Al 3p": {"electrons_per_atom": 3.1, "centre_eV": -1.34, "lower_mark_eV": -4.3, "upper_mark_eV": -0.3}}, "states_at_the_fermi_level_per_eV_per_atom": 0.69, "mean_states_per_eV_per_atom_in_ranges_from_the_fermi_level": {"−1.5 to 0 eV": 0.72, "−0.3 to 0 eV": 0.7, "0 to 0.3 eV": 0.64, "0 to 1.5 eV": 0.65}, "shares_at_the_fermi_level_percent": {"Ba 5d": 44, "Al 3p": 44, "the rest": 11}, "states_at_the_fermi_level_per_eV_per_atom_of_its_element": {"Ba 5d": 0.76, "Al 3p": 0.76}}, "structure": {"cell": {"a": 11.767, "b": 5.327, "c": 12.001, "beta": 115.68}, "sites": [["Ba", "4i", 0.0907, 0, 0.383], ["Ba", "4i", 0.3134, 0, 0.8267], ["Mg", "4i", 0.359, 0, 0.1364], ["Al", "4i", 0.0786, 0, 0.9477], ["Al", "4i", 0.4008, 0, 0.3968]], "relaxed_in": "r²SCAN", "starting_structure": "a calculated one from the Alexandria database"}, "ground_state": {"method": "r²SCAN", "program": "our DFT code", "energy_above_hull_meV_per_atom": 67, "magnetic_order": "none"}, "notes_on_the_results": {"notes": ["Within 1.5 eV of the Fermi level the density of states, per eV and atom and averaged over about 0.1 eV, is highest (1.05) at −0.70 eV. It stays above half of that from −1.28 to +0.47 eV. Within 1.5 eV of the Fermi level it is lowest (0.25) at +0.65 eV."]}, "run_times": {"this_property": ["Our DFT code, r²SCAN single point with density of states, 2 runs (10 atoms, 8×8×8 k-mesh, 14×14×14 k-mesh for the density of states): 77 to 78 s each on 16 vCPUs (AMD EPYC).", "Of these, the runs added for the analysis of the shells (methods run: r²SCAN) used 21 vCPU-minutes.", "Of these, the runs added for the analysis of the Fermi level (methods run: r²SCAN) used 21 vCPU-minutes.", "A calculation may also rest on runs that weren't added for it."]}}